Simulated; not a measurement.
{"formula": "Sc2Se2S", "space_group": "C2/m", "property": "point defect", "of": {"defect": "Zr on Sc's site", "site": ["Sc", "4g", 0, 0.3376, 0]}, "method": {"name": "r²SCAN supercell at one k-point, searched from several starting structures in PBEsol, corrected for its size, and set against HSE06's band edges", "program": "VASP 6.6.1, with our DFT code for the band edges and the permittivity, and pydefect 0.10.1 for the correction"}, "notes": ["Only the nearest neighbours are listed, so longer bonds may be left out."], "caution": "Some of these results are doubtful; see the notes after them.", "structure": {"cell": {"a": 6.524, "b": 11.458, "c": 6.487, "beta": 107.19}, "sites": [["Sc", "2a", 0, 0, 0], ["Sc", "2d", 0, 0.5, 0.5], ["Sc", "4g", 0, 0.3376, 0], ["Se", "8j", 0.2422, 0.164, 0.252], ["S", "4i", 0.2746, 0, 0.7685]], "relaxed_in": "r²SCAN", "starting_structure": "a calculated one, made by putting other elements into a structure from the Materials Project or the Crystallography Open Database and relaxing it with the learned potential PET-OMat"}, "values": {"host_band_gap_eV": 1.53, "stable_charges": [1, 0], "transition_levels": [{"charges": "+1/0", "above_valence_band_eV": 1.52, "below_conduction_band_eV": 0.01, "kind": "shallow donor"}], "formation_energy_with_fermi_level_at_valence_band_top_eV": {"+1": -1.13, "0": 0.38}, "formation_energy_with_fermi_level_in_mid_gap_eV": -0.37, "growth_for_these_energies": {"favours_the_defect": "most", "chemical_potentials_from_elements_at_0_K_eV": {"Zr": -1.82, "Sc": -2.65}, "in_equilibrium_with": ["the phases into which the crystal would decompose, in its place", "solid Sc₂S₃ from the Materials Project", "solid Zr₂S₃ (structure by analogy)"]}}, "ground_state": {"method": "r²SCAN", "program": "our DFT code", "energy_above_hull_meV_per_atom": 8, "magnetic_order": "none"}, "notes_on_the_results": {"notes": ["Charges from +1 to −1 were calculated, in a supercell of 50 atoms whose images lie 10.5 Å apart. There, at one mean-value k-point, away from Γ, VASP relaxed 13 defect structures with PBEsol, and then, with r²SCAN, the best at each charge that the defect held. A relaxation stops, often at its first step in the second functional, once it is predicted to gain under 4 meV more in the first or 8 meV in the second, and that gain is counted. One that runs out of steps may have up to 50 meV left. The size correction (after Kumagai and Oba) uses a static permittivity of 21 to 25 by axis. Of three sites it is on the one that is lowest at a charge of +1, by 0.03 and 0.07 eV in PBEsol. Its other charges were started only there, and on another site its levels may differ.", "Aligned by the mean electrostatic potential, HSE06's valence-band top lies 0.23 eV below r²SCAN's, and its conduction-band bottom 0.28 eV above r²SCAN's, whose gap is 1.02 eV with the supercell's settings. Unless it is said below, a deep level stays put while those edges move, so its depth changes by that edge's shift.", "The level (+1/0) is shallow: no deeper state of its electron was found by a search that began in PBEsol, and a hydrogen-like model with a calculated band mass of 0.46 free-electron masses binds it by roughly 0.012 eV.", "At a charge of +1, it has 2 S at 2.57 Å and 4 Se at 2.68 to 2.71 Å, where Sc had 2 S at 2.56 Å and 4 Se at 2.67 to 2.76 Å.", "These energies put the crystal 8 meV per atom above its competing phases of other formulas, which is within the functional's error, so it is taken as level with them, which narrows the chemical potentials' range or fixes them.", "Where Zr has a partly filled d or f shell, its levels are less sure, since r²SCAN misplaces such a shell. At a charge of −1 the extra electrons spread widely from each of the search's usual starting structures that settled in PBEsol, whose conduction band lies too low. So four distorted starting structures were relaxed again at a k-point where that band lies 0.39 eV higher. None gave a settled structure with those electrons localised in the gap. A DX centre isn't ruled out.", "With the Fermi level at the valence-band top, the formation energy is 2.28 eV at a charge of −1. By these runs that charge is never stable, and in a larger cell the defect may not keep it.", "With the Fermi level less than 1.13 eV above the valence-band top its energy is below zero, so it would form until it had pushed the Fermi level back.", "The remaining notes are on the crystal's structure and ground state.", "At its size, the gap in r²SCAN is typically 20 to 40% too narrow, by our tests, and can be under half the real one."], "on_the_method": {"known_error": "Twenty donors' levels were 0.15 eV from measured ones on average, but the seven deeper than 0.1 eV were 0.4 off and the worst 1.4; formation energies were 0.5 eV off for Schottky and Frenkel pairs, nearly all in halides, and a like calculation of neutral oxygen vacancies was 0.8 eV off."}}, "run_times": {"this_property": ["Our DFT code, r²SCAN single point (10 atoms, 36 k-points): 5 s on 4 vCPUs (AMD EPYC 9R45).", "Our DFT code, HSE06 single point with band energies (10 atoms, 80 k-points, bands at 2 k-points): 2.6 min on 16 vCPUs (Intel Xeon).", "Our DFT code, r²SCAN single point with band energies (10 atoms, 100 k-points, bands at 4 k-points): 13 s on 4 vCPUs (Intel Xeon 6975P-C).", "Our DFT code, r²SCAN DFPT Γ-point phonons, permittivity and Born charges with their ground state (10 atoms, 80 k-points, further k-points of its own for the field's response): 3.5 min on 4 vCPUs (Intel Xeon Gold 6455B).", "pydefect, finite-size charge corrections, 13 runs: 2 to 4 s each on 4 vCPUs (AMD EPYC), summing to 38 s.", "Its runs, timed or not, include those on the perfect crystal, and any on an element, but not those behind its hull of competing phases."]}}